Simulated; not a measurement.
{"formula": "Zr6MoSb2", "space_group": "P-62m", "property": "Mössbauer parameters", "of": {"nucleus": "121Sb"}, "method": {"name": "r²SCAN", "program": "dft", "known_error": "In our tests its isomer shifts missed 16 measured ones by 0.5 mm/s on average, and its quadrupole couplings missed 83 measured ones of various elements, three of them Sb's, by 10% in the median."}, "notes": ["The parameters are for atoms at rest. Velocities are for the γ ray of 37.13 keV. The coupling is eQVzz, for the ground level's tabulated quadrupole moment Q of −543 mb (Stone, IAEA, INDC(NDS)-0833, 2021).", "The isomer shift is against InSb, from the density at the nucleus by a straight line that is fitted to the measured shifts of 16 sites. In our tests that line put InSb itself at +0.47 mm/s, and not at zero. How well it ranks similar crystals hasn't been tested.", "Spin–orbit coupling is left out, which can move the gradients at and beside Sb. In our tests it moved some heavy elements' by next to nothing, and Bi's in Bi₂Se₃ by over half."], "structure": {"cell": {"a": 7.855, "c": 3.71}, "sites": [["Zr", "3f", 0.4054, 0, 0], ["Zr", "3g", 0.7527, 0, 0.5], ["Mo", "1a", 0, 0, 0], ["Sb", "2d", "1/3", "2/3", 0.5]], "relaxed_in": "r²SCAN", "starting_structure": "a calculated one from the Open Quantum Materials Database"}, "values": {"sites": {"Sb": {"isomer_shift_mm_per_s": 2.12, "quadrupole_coupling_mm_per_s": -0.39, "Vzz_1e21_V_per_m2": 0.9, "asymmetry": 0, "Vzz_axis": "along c"}}}, "ground_state": {"method": "r²SCAN", "program": "dft", "energy_above_hull_meV_per_atom": 34, "magnetic_order": "none"}, "notes_on_the_results": {"notes": ["By Löwdin's projections, Sb's valence shell holds 1.48 s and 3.78 p electrons, of which the p orbital along the axis of Vzz holds 1.24 electrons, and the two across it 1.27 each on average. These counts move charge from anions to cations, so they compare only between sites with like neighbours, and to about 0.03 electron. In our tests an imbalance of under 0.2 electron followed the gradient poorly. In a few test crystals an s electron was worth about −19 mm/s of shift, and a p electron +1."]}, "run_times": {"this_property": ["r²SCAN single point with electric field gradients (9 atoms, 2,662 k-points): 25 s on 16 vCPUs (AMD EPYC).", "r²SCAN single point with electric field gradients (9 atoms, 1,088 k-points): 34 s on 4 vCPUs (AMD EPYC).", "r²SCAN single point (9 atoms, 637 k-points): 52 s on 4 vCPUs (Intel Xeon).", "Together these used 12 vCPU-minutes."]}}